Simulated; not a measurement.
{"formula": "NbNi4Rh", "space_group": "F-43m", "property": "surface energy and work function", "of": {"face": "(1 1 1)", "terminations": ["3 Ni, with Rh at 1.43 Å beneath it as cut", "Nb, with Ni at 0.49 Å beneath it as cut"]}, "method": {"name": "r²SCAN on a slab", "program": "dft", "known_error": "In our r²SCAN tests on four faces of Fe and Ni, work functions were 0.25 to 1.0 eV too low, and Fe's mean surface energy matched measurement; other magnets' are untested."}, "notes": ["The slab was started in the crystal's magnetic order, and no other was tried at the face.", "The surface stress is rough: in our test on one face of a metal, it went from 0.8 to 1.9 N/m with the mesh and the thickness.", "The moments are sizes, for each element's outermost atoms, however deep those lie. Each is within a sphere whose radius is about 0.4 of its atom's shortest bond, so a change in that bond at the face changes the value by that alone.", "The cut breaks 31.7 Nb–Ni (2.74 Å), 15.9 Ni–Ni (2.35 Å), 15.9 Ni–Rh (2.74 Å) and 5.3 Nb–Rh (2.86 Å) bonds per nm², for the two new faces together.", "The slab's two sides differ, so its energy and stress are their means, and any pair of numbers is in the order of the terminations.", "The slab is bare and stoichiometric. A learned potential (PET-OMat) chose its cut and starting positions, from which r²SCAN relaxed it, with its middle held. A reconstruction may have been missed, and no other thickness was tried."], "caution": "The crystal's structure or ground state is in some doubt; see the notes after the results.", "structure": {"cell": {"a": 6.609}, "sites": [["Nb", "4a", 0, 0, 0], ["Ni", "16e", 0.6241, 0.6241, 0.6241], ["Rh", "4c", 0.25, 0.25, 0.25]], "relaxed_in": "r²SCAN", "starting_structure": "a calculated one from the Open Quantum Materials Database", "slab": {"atoms": 18, "thickness_A": 11.4, "surface_cell": {"a": 4.67, "b": 4.67, "gamma": 120.0}}}, "values": {"mean_surface_energy_J_per_m2": 2.51, "work_function_eV": [4.66, 4.14], "mean_tensile_surface_stress_averaged_over_directions_N_per_m": 2.2, "outer_atoms_move_out_from_slab_middle_A": [{"Ni": -0.06}, {"Nb": -0.29}], "moment_within_spheres_of_topmost_atoms_μB": [{"Ni": 0.8, "Rh": 0.53}, {"Ni": 0.45, "Rh": 0.1}], "their_moment_within_spheres_in_the_crystal_μB": [{"Ni": 0.43, "Rh": 0.46}, {"Ni": 0.43, "Rh": 0.46}]}, "ground_state": {"method": "r²SCAN", "program": "dft", "energy_above_hull_meV_per_atom": 0, "magnetic_order": "ferromagnetic"}, "notes_on_the_results": {"notes": ["Another cut of this face gives 2.6 J/m², as the mean of its two sides.", "The remaining notes are on the crystal's structure and ground state.", "DFT often gives a metal weak moments that the real one lacks, so this one's may not be real.", "The ground state leaves out spin–orbit coupling, which is strong on Rh, and can change or remove the moments, and with them the order and any gap."]}, "run_times": {"this_property": ["The learned potential PET-OMat, first guess at the structure, which DFT may not use (6 atoms): 9 s on 4 vCPUs (Intel Xeon).", "The learned potential PET-OMat, screening and relaxations of candidate slabs, 3 runs (at most 96 atoms): from 48 s (1 face) to 2.7 min (7 faces) on 16 vCPUs, summing to 4.3 min.", "r²SCAN relaxation in a fixed cell, 6 runs (spin-polarised, cell with vacuum): from 29 s (18 atoms, 64 k-points, 4 steps) to 3.9 min (30 atoms, 48 k-points, 5 steps) on 16 vCPUs (Intel Xeon), summing to 13 min.", "r²SCAN single point, 7 runs (spin-polarised): from 55 s (18 atoms, 144 k-points, cell with vacuum) to 3.9 min (30 atoms, 108 k-points, cell with vacuum) on 16 vCPUs (Intel Xeon), summing to 18 min.", "r²SCAN single point, 3 runs (6 atoms, spin-polarised): from 4.0 min (2,448 k-points) to 8.7 min (3,024 k-points) on 4 vCPUs (Intel Xeon), summing to 17 min.", "Together these used 10 vCPU-hours.", "These runs were for 6 cuts of its faces together."]}}